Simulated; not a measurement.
{"formula": "RuGa2", "space_group": "Fddd", "property": "relaxed structure and ground state", "method": {"name": "r²SCAN-L", "program": "VASP 6.6.1", "in_general": "The crystal is relaxed with density functional theory in VASP, a plane-wave PAW code, using r²SCAN-L, a meta-GGA functional that takes the density's Laplacian in place of the orbitals' kinetic energy, with spin. DFT starts from a learned potential's guess (PET-MAD or PET-OMat) where that lies near the starting structure, and from the starting structure too where the guess goes far. A few collinear magnetic orders are tried wherever a moment survives, and the relaxation keeps the starting symmetry unless such an order lowers it. All this is at 0 K, for perfectly ordered crystals, without zero-point energy, spin–orbit coupling, a Hubbard U or long-range dispersion forces. VASP gives the energies, forces and stresses, and our own optimiser moves the atoms and the cell, with the stress corrected for the finite cutoff. With moments it converges badly in VASP at these settings. In our tests on 16 small magnets a tenth of its runs failed, and only four crystals had a result after four or more hours on 16 CPUs. Four elements that it doesn't take here converged in it to energies that seem too low by over 0.1 eV per atom, and a compound could do the same.", "caveats": ["In our tests this functional took one or more elements, which it isn't run on, to energies that seem too low by over 0.1 eV per atom. A compound could do the same."]}, "values": {"volume_Å3_per_atom": 14.29, "density_g_per_cm3": 9.32, "formation_energy_eV_per_atom": -0.376, "band_gap_eV": 0.21, "least_direct_gap_eV": 0.88, "magnetic_order": "none"}, "structure": {"origin_choice": 2, "cell": {"a": 4.759, "b": 8.26, "c": 8.723}, "sites": [["Ru", "8a", 0.125, 0.125, 0.125], ["Ga", "16f", 0.125, 0.4554, 0.125]], "relaxed_in": "r²SCAN-L", "starting_structure": "a calculated one from the Materials Project", "before_relaxation": {"space_group": "Fddd", "origin_choice": 2, "cell": {"a": 4.727, "b": 8.189, "c": 8.69}, "sites": [["Ru", "8a", 0.125, 0.125, 0.125], ["Ga", "16f", 0.125, 0.4559, 0.125]]}}, "notes_on_the_results": {"notes": ["Relaxed RuGa₂: space group Fddd, 6 atoms in the primitive cell, 14.29 Å³ per atom, 9.32 g/cm³", "Neighbours: Ru has 10 Ga (4 at 2.57, 2 at 2.73 and 4 at 2.76 Å). Ga has 5 Ru (2 at 2.57, 1 at 2.73 and 2 at 2.76 Å) and 5 Ga (2 at 2.59, 2 at 2.73 and 1 at 2.80 Å). The shortest Ru–Ru distance is 3.23 Å.", "Formation energy: −0.376 eV per atom, from hcp Ru (space group P6_3/mmc) and α-Ga (space group Cmce).", "Magnetism: no moments survive from a start with parallel spins.", "Band gap (r²SCAN-L): 0.21 eV, indirect, from Γ to a point near k = (0.68, 0, 0). The least direct gap is 0.88 eV, at a point near k = (0, 0, 0.56). Here k is in the reciprocal axes of the conventional cell."]}, "run_times": {"this_calculation": ["VASP, r²SCAN-L single point, 3 runs (6 atoms): from 2.8 min (63 k-points, spin-polarised, light settings) to 3.8 min (256 k-points) on 4 vCPUs (AMD EPYC), summing to 9.5 min.", "The learned potential PET-OMat, finite-difference Hessian to precondition DFT's relaxation (6 atoms): 12 s on 4 vCPUs (AMD EPYC).", "VASP, r²SCAN-L relaxation (6 atoms, 5×5×5 k-mesh, 3 steps): 3.2 min on 16 vCPUs (AMD EPYC).", "VASP, r²SCAN-L single point with band energies (6 atoms, 240 k-points, bands at 301 k-points): 9.9 min on 16 vCPUs (AMD EPYC).", "Together these used 4.1 vCPU-hours."]}}